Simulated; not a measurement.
{"formula": "Li3Sc2PuSe6", "space_group": "C2/m", "property": "orbital make-up of the electronic states", "method": {"name": "r²SCAN, with Löwdin's projections of the states", "program": "our DFT code", "known_error": "In our tests on 61 crystals, our DFT code and VASP agreed within 0.05 eV on a centre and 1 point on a share nine times in ten, but another choice of orbitals often changes a share by 10 to 60% of itself, and typically moves a centre by 0.1 eV, or by 0.3 for an early metal's d and 0.7 for a metal's p."}, "notes": ["Our DFT code projects the states on free atoms' orbitals, made orthogonal by Löwdin's method, and our own script averages over energy, so counts and shares are approximate.", "A shell's centre is the mean energy of the middle 80% of its filled states, over all its element's atoms, and its marks are the means around their 10% and 90% points. Its count includes its share of the bonds, so a formally empty shell has one too.", "In reality the 5f states of Pu are much changed by spin–orbit coupling and by correlation, which are left out, so their figures are only a rough guide.", "The shares of the highest filled and the lowest empty state are means over any states that are degenerate with them. Those within 0.3 eV can differ, since a flatter band nearby can outweigh that state.", "The rest of the states lies in shells that aren't named, such as most elements' outer s, or in no orbital, as between the atoms. Most metals' empty p shells aren't projected on, so their neighbours' counts and shares take in part of that weight.", "The d shells of Sc and Pu are wide enough to take in part of the neighbours' states, so their weight in the filled states can be too high.", "These states are calculated without spin–orbit coupling, which would split Se 4p.", "The remaining notes are on the crystal's structure and ground state.", "A partly filled 5f shell has several states in r²SCAN, and a calculation can end in one that is up to 0.1 eV per atom above the lowest, with another gap and another ranking of the magnetic orders.", "r²SCAN puts the filled 5f levels of plutonium too high and the empty ones too low, so the real gap may be much wider than r²SCAN's.", "With spin–orbit coupling a gap in r²SCAN is usually too narrow, so it needn't be nearer the real one than the gap without.", "r²SCAN can choose the wrong magnetic order, or give one to a crystal that really has none."], "caution": "The crystal's structure or ground state is in some doubt; see the notes after the results.", "structure": {"cell": {"a": 6.861, "b": 11.95, "c": 6.816, "beta": 109.77}, "sites": [["Li", "2a", 0, 0, 0], ["Li", "4g", 0, 0.3336, 0], ["Sc", "4h", 0, 0.1669, 0.5], ["Pu", "2d", 0, 0.5, 0.5], ["Se", "4i", 0.2314, 0, 0.7469], ["Se", "8j", 0.2431, 0.1759, 0.2555]], "relaxed_in": "r²SCAN", "starting_structure": "a calculated one from the Alexandria database"}, "values": {"filled_shells": {"Sc 3d": {"electrons_per_atom": 1.6, "centre_eV": null, "lower_mark_eV": null, "upper_mark_eV": -1.6}, "Pu 6d": {"electrons_per_atom": 2.2, "centre_eV": null, "lower_mark_eV": null, "upper_mark_eV": -1.9}, "Pu 5f": {"electrons_per_atom": 5.3, "centre_eV": -0.55, "lower_mark_eV": -1.9, "upper_mark_eV": 0.0}, "Se 4p": {"electrons_per_atom": 4.8, "centre_eV": -2.63, "lower_mark_eV": -4.0, "upper_mark_eV": -1.4}}, "shares_within_0.3_eV_of_the_valence_band_top_percent": {"Pu 5f": 88, "Se 4p": 9, "Sc 3d": 2, "the rest": 1}, "shares_within_0.3_eV_of_the_conduction_band_bottom_percent": {"Pu 5f": 80, "Sc 3d": 9, "Se 4p": 7, "Pu 6d": 1, "the rest": 2}, "shares_of_the_highest_filled_state_percent": {"Pu 5f": 87, "Se 4p": 11, "Sc 3d": 1, "the rest": 1}, "shares_of_the_lowest_empty_state_percent": {"Pu 5f": 82, "Sc 3d": 12, "Se 4p": 3, "Pu 6d": 1, "the rest": 2}}, "ground_state": {"method": "r²SCAN", "program": "our DFT code", "energy_above_hull_meV_per_atom": 10, "magnetic_order": "antiferromagnetic", "kind_of_order_is_decided_in_this_method": false}, "notes_on_the_results": {"notes": ["Part of Sc 3d lies far down, among the s bands, which pull its lower mark down to −8.2 eV, and can pull its centre too, which comes out at −2.79 eV, so neither is given as a value.", "Part of Pu 6d lies far down, among the s bands, which pull its lower mark down to −12.8 eV, and can pull its centre too, which comes out at −4.86 eV, so neither is given as a value.", "Energies are from the valence-band top, and states are counted down to −12 eV, or −17 for Sc 3d, Pu 6d and Se 4p. A shell may have gaps between its marks, so its centre is a mean and needn't be a level. Weight in a distant band can pull a mark far out, and the centre too.", "The remaining notes are on the crystal's structure and ground state.", "The ground state's moments on plutonium are the spins alone, without the orbital moments that spin–orbit coupling brings. The real moments on plutonium, and their order, may be quite different, or they may vanish.", "The magnetic order is undecided, since the lowest states are too close to rank with confidence.", "The gap depends on the order: in r²SCAN and on the same k-points, another state, with a net moment of 5.0 μB per formula unit, has a gap that is 0.14 eV narrower.", "The ground state's band edges weren't searched for again with spin–orbit coupling, so its gap with that may be too wide."]}, "run_times": {"this_property": ["Our DFT code, r²SCAN single point with density of states (24 atoms, 75 k-points, 360-point k-mesh for the density of states, spin-polarised): 22 min on 16 vCPUs (Intel Xeon)."]}}